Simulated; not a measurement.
{"formula": "Y3MgIn2", "space_group": "Cmmm", "property": "plasma frequency and Fermi velocity", "method": {"name": "r²SCAN", "program": "The DFT code and BoltzTraP2 26.3.1", "known_error": "In our tests on 28 metals, its plasma frequencies missed the measured ones by 13% in the median and were mostly too high, most of all in the magnets Fe and FeSn, at 1.7 and 2.6 times the measured."}, "notes": ["BoltzTraP2 interpolated the bands from 564 irreducible k-points. The sums over the Fermi surface are at 300 K, without spin–orbit coupling. The plasma frequency is Drude's, unscreened. All electrons are taken to have one mean free path λ, which isn't calculated. Correlations that make electrons heavier are left out."], "structure": {"cell": {"a": 5.272, "b": 15.928, "c": 3.81}, "sites": [["Y", "2a", 0, 0, 0], ["Y", "4i", 0, 0.3297, 0], ["Mg", "2c", 0.5, 0, 0.5], ["In", "4j", 0, 0.159, 0.5]], "relaxed_in": "r²SCAN", "starting_structure": "a calculated one from the Alexandria database"}, "values": {"plasma_frequency_eV": 3.03, "rms_fermi_velocity_1e5_m_per_s": 4.01, "resistivity_times_mean_free_path_1e-16_ohm_m2": 23.2, "lowest_plasma_frequency_eV": 2.21, "highest_plasma_frequency_eV": 3.45, "resistivity_times_mean_free_path_along_best_axis_1e-16_ohm_m2": 17.8, "resistivity_times_mean_free_path_along_worst_axis_1e-16_ohm_m2": 46.2}, "ground_state": {"method": "r²SCAN", "program": "dft", "energy_above_hull_meV_per_atom": 26, "magnetic_order": "none"}, "notes_on_the_results": {"notes": ["The plasma frequency is 3.45 eV along c, 3.27 along a and 2.21 along b, with a root mean square of 3.03. On their own k-mesh, these sums have 0.58 states per eV and atom at the Fermi level.", "The resistivity times λ is 17.8 × 10⁻¹⁶ Ω m² along c, 19.5 along a and 46.2 along b, with a harmonic mean of 23.2."]}, "run_times": {"this_property": ["r²SCAN single point with band energies (6 atoms, 270 k-points, bands at 90 k-points): 15 s on 4 vCPUs (AMD EPYC).", "r²SCAN single point with band energies, 4 runs (6 atoms, 270 k-points): from 8 s (bands at 224 k-points) to 17 s (bands at 320 k-points) on 16 vCPUs (AMD EPYC), summing to 44 s.", "BoltzTraP2, band interpolation and Boltzmann transport, 3 runs (6 atoms, 5 bands): from 4 s (90 irreducible k-points) to 4 s (564 irreducible k-points) on 4 vCPUs (AMD EPYC), summing to 12 s.", "Together these used 14 vCPU-minutes."]}}